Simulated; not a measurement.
{"formula": "Na2S2", "space_group": "P6_3/mmc", "property": "a structure, formation energy and energy above competing phases from up to four learned potentials", "method": {"name": "a look by learned potentials, starting from the crystal as relaxed in r²SCAN", "program": "UPET 0.3.1; MACE 0.3.16; ASE 3.30", "run_in": "the learned potential PET-MAD", "as_run": ["Learned potentials relaxed the crystal again, with its symmetry kept, so the structure and all values here come from their relaxations and not from DFT's. They give no moments and no gap. This is PET-MAD's structure."], "in_general": "Up to four learned potentials, and not DFT, relax the crystal, its elements and its likeliest competing phases: PET-MAD 1.6 and PET-OMATPES, which learned r²SCAN, and PET-OMat and MACE-MPA-0, which learned PBE. The first that suits it gives the values. None has dispersion or tells magnetic orders apart. For nine in ten dense, nonmagnetic crystals, volume was within 1% of r²SCAN's, and energy above competing phases within 25 meV per atom. ASE relaxes each structure, and our own scripts compare their energies. A gas is taken as a solid, with a fixed correction to r²SCAN's gas in the potentials that learned that functional.", "caveats": ["This is β-Na₂S₂, one of its two hexagonal forms."]}, "notes": ["potential | learned from | space group | volume (Å³ per atom) | formation energy (eV per atom) | height above the lowest mixture (meV per atom) | height above the formula's lowest other listed structure (meV per atom)", "Fixed settings of the potentials' relaxations of a crystal and its competing phases, unless a run says otherwise: BFGS moves the atoms and the cell together, in steps of up to 0.15 Å, until the forces are under 0.003 eV/Å or ten energies in a row lie within 0.04 meV per atom. It stops after 300 steps, or fewer in a cell of over 20 atoms, and has then settled only if its energy moved by under 2 meV per atom in the last fifth of those steps.", "Its formula, as written here, counts as 2 formula units."], "structure": {"cell": {"a": 4.457, "c": 10.214}, "sites": [["Na", "2a", 0, 0, 0], ["Na", "2c", "1/3", "2/3", 0.25], ["S", "4f", "1/3", "2/3", 0.6443]], "relaxed_in": "r²SCAN", "starting_structure": "a calculated one from the Materials Project"}, "values": {"volume_in_a_learned_potential_at_its_own_relaxed_structure_in_Å³_per_atom": 21.88, "formation_energy_in_a_learned_potential_at_its_own_relaxed_structures_in_eV_per_atom": -1.015, "energy_above_competing_phases_in_a_learned_potential_at_its_own_relaxed_structures_in_meV_per_atom": -17}, "notes_on_the_results": {"notes": ["Learned potentials relaxed the crystal again, with its symmetry kept, so the structure and all values here come from their relaxations and not from DFT's. They give no moments and no gap. This is PET-MAD's structure.", "Relaxed Na₂S₂ (its formula unit is taken as NaS): space group P6_3/mmc, 8 atoms in the primitive cell, 21.88 Å³ per atom, 2.09 g/cm³", "{\"group\": \"P6_3/mmc\", \"cell\": {\"a\": 4.46, \"c\": 10.162}, \"sites\": [[\"Na\", \"2a\", 0, 0, 0], [\"Na\", \"2c\", \"1/3\", \"2/3\", 0.25], [\"S\", \"4f\", \"1/3\", \"2/3\", 0.6438]]}", "Neighbours: Na1 has 6 S at 2.96 Å [NaS₆ octahedron, angles 82 to 98°]. Na2 has 6 S at 2.79 Å. S has 1 S at 2.16 Å and 6 Na (3 at 2.79 and 3 at 2.96 Å). The shortest Na–Na distance is 3.62 Å.", "PET-MAD | r²SCAN | P6_3/mmc | 21.88 | −1.015 | −17 | −10", "PET-OMATPES | r²SCAN | P6_3/mmc | 21.86 | −1.013 | −16 | −5", "PET-OMat | PBE | P6_3/mmc | 22.60 | −0.837 | −11 | −9", "MACE-MPA-0 | PBE | P6_3/mmc | 22.80 | −0.830 | 2 | 13", "Each potential's energies are on its own scale. It relaxed the elements too, and the listed phases that were likeliest to compete: 7 compounds of other formulas and 2 other structures of this formula. In PET-MAD the energy above these competing phases is −17 meV per atom, which is the height above the mixture.", "In PET-MAD, PET-OMATPES and MACE-MPA-0, the lowest mixture is 62% Na₂S₃ (from OQMD, space group C2/c) and 38% Na₂S (from the Materials Project, space group Fm-3m), by atoms. In PET-OMat, it is 50% Na₂S (from the Materials Project, space group Fm-3m) and 50% NaS₂ (from the Materials Project, space group I-42d), by atoms. In each potential, the formula's lowest other listed structure is Na₂S₂ (from the Materials Project, space group P-62m).", "Relaxing the crystal took 7 steps in PET-MAD, 8 steps in PET-OMATPES (from PET-MAD's result), 11 steps in PET-OMat and 8 steps in MACE-MPA-0."]}, "run_times": {"this_calculation": ["The learned potentials MACE-MPA-0, PET-MAD, PET-OMat and PET-OMATPES, relaxation in each, 14 runs: from 16 s (1 atom) to 1.9 min (32 atoms) on 4 vCPUs, summing to 8.0 min."]}}